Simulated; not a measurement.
{"formula": "MgPd3Sn2", "space_group": "C2/m", "property": "electric field gradients and quadrupole couplings", "method": {"name": "r²SCAN", "program": "our DFT code", "known_error": "In our tests on 74 crystals, 83 quadrupole couplings of various elements lay typically 10% from the measured ones, and within 25% four times in five, though small ones can be far off."}, "notes": ["The gradients are for atoms at rest. Vzz is the tensor's principal value of largest size. A coupling is the size of eQVzz/h, for the isotope's tabulated quadrupole moment Q (Stone, IAEA, INDC(NDS)-0833, 2021). A site's number counts its element's sites in the structure's order.", "Spin–orbit coupling is left out, which can move the gradients at and beside Sn. In our tests it moved some heavy elements' by next to nothing, and Bi's in Bi₂Se₃ by over half."], "caution": "Some of these results are doubtful; see the notes after them.", "values": {"sites": {"Mg1": {"Vzz_1e21_V_per_m2": 2.72, "asymmetry": 0.08, "Vzz_axis": "at 75° to its shortest bond (to Pd)", "isotope": "25Mg", "quadrupole_coupling_size_MHz": 13.1, "highest_NQR_line_MHz": 3.92}, "Mg2": {"Vzz_1e21_V_per_m2": 2.64, "asymmetry": 0.46, "Vzz_axis": "at 79° to its shortest bond (to Pd)", "isotope": "25Mg", "quadrupole_coupling_size_MHz": 12.7, "highest_NQR_line_MHz": 3.66}, "Pd1": {"Vzz_1e21_V_per_m2": -4.68, "asymmetry": 0.32, "isotope": "105Pd", "quadrupole_coupling_size_MHz": 74.7, "highest_NQR_line_MHz": 22.0}, "Pd2": {"Vzz_1e21_V_per_m2": 4.79, "asymmetry": 0.2, "isotope": "105Pd", "quadrupole_coupling_size_MHz": 76.4, "highest_NQR_line_MHz": 22.7}, "Pd3": {"Vzz_1e21_V_per_m2": 4.64, "asymmetry": 0.48, "isotope": "105Pd", "quadrupole_coupling_size_MHz": 74.1, "highest_NQR_line_MHz": 21.3}, "Pd4": {"Vzz_1e21_V_per_m2": -4.15, "asymmetry": 0.41, "isotope": "105Pd", "quadrupole_coupling_size_MHz": 66.3, "highest_NQR_line_MHz": 19.3}, "Pd5": {"Vzz_1e21_V_per_m2": 3.34, "asymmetry": 0.1, "isotope": "105Pd", "quadrupole_coupling_size_MHz": 53.2, "highest_NQR_line_MHz": 15.9}, "Sn1": {"Vzz_1e21_V_per_m2": -10.5, "asymmetry": 0.49}, "Sn2": {"Vzz_1e21_V_per_m2": 17.7, "asymmetry": 0.62}, "Sn3": {"Vzz_1e21_V_per_m2": 13.3, "asymmetry": 0.87}}}, "structure": {"cell": {"a": 18.36, "b": 4.276, "c": 8.653, "beta": 94.22}, "sites": [["Mg", "2a", 0, 0, 0], ["Mg", "4i", 0.1997, 0, 0.7221], ["Pd", "2d", 0, 0.5, 0.5], ["Pd", "4i", 0.0407, 0, 0.3098], ["Pd", "4i", 0.2302, 0, 0.3972], ["Pd", "4i", 0.3044, 0, 0.0859], ["Pd", "4i", 0.4265, 0, 0.8935], ["Sn", "4i", 0.1636, 0, 0.1097], ["Sn", "4i", 0.3628, 0, 0.5801], ["Sn", "4i", 0.4392, 0, 0.2203]], "relaxed_in": "r²SCAN", "starting_structure": "a guess, made by putting other elements into a known structure and scaling its cell"}, "ground_state": {"method": "r²SCAN", "program": "our DFT code", "energy_above_hull_meV_per_atom": 95, "magnetic_order": "none"}, "notes_on_the_results": {"notes": ["The gradient at Pd1, Pd2, Pd3, Pd4 and Pd5 is what is left of large parts that cancel. In our repeats of gradients over 0.3 × 10²¹ V/m² that passed our other checks, our DFT code's and VASP's sizes differed by over a quarter at 3 of 36 sites of Pd and 12 of 55 of Pt.", "At Pd1, Pd2, Pd3, Pd4, Pd5, Sn1, Sn2 and Sn3, a coarser mesh of k-points may change the gradient by up to a quarter, or by 0.04 × 10²¹ V/m² where it is small.", "Where the asymmetry is near 1, Vzz's sign and axis say little.", "The remaining notes are on the crystal's structure and ground state.", "The crystal's relaxation moved far from the starting structure."]}, "run_times": {"this_property": ["Our DFT code, r²SCAN single point with electric field gradients, 2 runs (18 atoms): 21 s (270 k-points) and 27 s (600 k-points) on 16 vCPUs."]}}